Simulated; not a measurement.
{"material": "amorphous Ge₃₁Sb₁₁S₅₈", "family": "selector and phase-change alloys", "design": {"base": "S", "second": "Sb", "second_percent": 11, "third": "Ge", "third_percent": 31, "fourth": null, "fourth_percent": 0}, "nominal_atomic_percent": {"Ge": 31.0, "S": 58.0, "Sb": 11.0}, "method": "One cell of this glass, which learned potentials quenched from the melt and DFT then relaxed. One cell's values scatter about the glass's. The melts were cooled under a load, which was chosen to bring six trial glasses near their measured densities. So fast a quench leaves more disorder than a real glass has, and the composition may really crystallise or unmix. VASP then calculated the cells in r²SCAN+rVV10 at one k-point, without spin. A cell counts as relaxed if no force is over 0.15 eV/Å. A learned potential proposes how the ions follow a strain or a field, and directions in which it slides are pinned. That can leave one cell's modulus a fifth too high. The moduli are Voigt's averages, an upper bound. Neighbours are counted within 0.4 Å of the sum of their covalent radii but not across four-membered rings, and their means are over the atoms. The mean bond length averages each kind of bond's median. The formation energy is from the elements' crystals and molecules, whose runs had their own cutoff and k-meshes, with no correction. The electrons' responses are plain r²SCAN's. The spectrum is of independent electrons on a finer mesh, with the empty bands raised by HSE06's shift. Tauc's line is fitted where α is 100,000 to 400,000 per cm. The index is at 1550 nm, from that spectrum alone. The index leaves out the defects' absorption, below the Tauc gap or under 0.25 eV in r²SCAN. A nearly gapless cell's index can be a fifth from the others'.", "check_against_measurements": {"summary": "Against measurements on chalcogenide films and glasses, this method's mean error, and its root-mean-square error in a change, were: density 3% low and 4% (32 cases, and 1 with no value); Young's modulus 14% low and 20% (32 cases); index 7% high and 11% (18 cases); dielectric constant κ 4% high and 24% (8 cases, and 2 with no value); Tauc gap 22% low and 29% (27 cases). Over amorphous materials of all sorts, they were 1% high and 2% for 50 bond lengths, and 1% high and 13% for 53 coordination numbers. Between like materials the Tauc gap did no better than predicting no change. There were too few cases to judge dielectric constant κ. No formation energy or thermal conductivity was compared.", "properties": {"density": {"bar": "met", "least_change_taken_as_resolved": "10%"}, "Young's modulus": {"bar": "missed, with an error in a change of 20%, against a bar of 13% and 44% for predicting no change", "least_change_taken_as_resolved": "22%"}, "refractive index": {"bar": "missed, with an error in a change of 11%, against a bar of 3.5% and 22% for predicting no change", "least_change_taken_as_resolved": "13%"}, "mean bond length": {"bar": "missed, with an error in a change of 2.7% among films, against a bar of 2% and 22% for predicting no change", "least_change_taken_as_resolved": "4%"}, "mean coordination number": {"bar": "missed, with an error in a change of 13% (15% among films), against a bar of 10% and 69% for predicting no change", "least_change_taken_as_resolved": "17%"}}, "failed": {"Tauc gap, between like materials": "an error in a change of 29%, against a bar of 9% and 24% for predicting no change"}}, "atoms_in_the_cell": {"Ge": 31, "S": 58, "Sb": 12}, "density_g_per_cm3": 3.459, "youngs_modulus_gpa": 24.509, "mean_coordination": 2.713, "mean_bond_length_angstrom": 2.327, "formation_energy_ev_per_atom": -0.222, "refractive_index": 2.573, "tauc_gap_ev": 1.666, "bulk_modulus_gpa": 18.689, "shear_modulus_gpa": 9.563, "electronic_dielectric_constant": 6.752, "hse06_gap_between_levels_at_gamma_ev": 1.156, "failures": ["It gave no ions' response. The learned potential, which proposes the ions' moves, kept sliding into other minima."], "structure_from_the_learned_potential": {"cubic_cell_side_angstrom": 13.785, "positions_angstrom": {"Ge": [[5.928, 13.247, 11.852], [6.691, 2.557, 8.58], [0.795, 7.075, 4.319], [7.618, 5.657, 0.222], [3.75, 10.661, 11.386], [11.438, 8.725, 8.417], [2.887, 4.564, 5.766], [4.189, 11.581, 4.467], [9.507, 13.669, 5.485], [4.256, 8.264, 11.714], [0.534, 1.665, 5.585], [7.521, 4.002, 3.829], [11.875, 11.196, 3.651], [5.899, 9.521, 9.023], [13.404, 5.262, 1.505], [10.594, 3.246, 1.081], [3.975, 1.947, 12.802], [6.195, 0.021, 6.319], [0.644, 7.816, 10.669], [4.393, 6.642, 8.77], [7.072, 12.969, 3.134], [7.102, 3.355, 11.422], [5.164, 5.562, 13.263], [8.292, 7.192, 3.393], [10.748, 10.35, 11.524], [8.319, 8.669, 6.615], [0.293, 6.662, 6.766], [5.229, 6.808, 5.257], [2.234, 4.402, 0.434], [10.627, 12.605, 12.487], [12.016, 5.524, 9.35]], "S": [[4.164, 8.864, 7.883], [9.419, 5.475, 4.56], [2.984, 13.371, 4.049], [1.681, 11.185, 10.823], [10.728, 3.786, 9.798], [5.057, 1.31, 7.727], [1.155, 6.389, 0.34], [2.597, 2.463, 5.263], [0.182, 1.837, 7.805], [5.286, 11.784, 6.401], [12.363, 5.281, 7.125], [10.539, 8.569, 6.352], [7.856, 10.175, 8.164], [8.377, 3.828, 1.528], [10.536, 7.174, 9.719], [7.19, 6.808, 7.196], [12.913, 12.482, 13.26], [2.055, 5.545, 7.639], [13.642, 12.635, 2.99], [4.564, 11.62, 13.256], [6.162, 7.866, 10.53], [6.151, 2.36, 13.195], [3.962, 0.533, 11.085], [8.509, 4.957, 12.008], [8.631, 11.968, 4.392], [7.978, 3.207, 6.844], [5.569, 11.358, 2.722], [6.144, 0.888, 4.261], [13.262, 9.881, 5.055], [0.74, 3.336, 1.72], [12.711, 6.243, 3.37], [3.165, 9.655, 4.856], [7.978, 1.68, 10.192], [11.636, 5.032, 0.165], [11.513, 13.218, 6.306], [12.256, 8.785, 12.257], [12.724, 2.98, 4.668], [4.205, 4.548, 1.343], [13.743, 8.429, 8.194], [2.45, 3.44, 12.19], [4.589, 7.822, 0.027], [5.226, 11.526, 9.911], [11.254, 10.705, 9.303], [5.053, 4.605, 6.07], [8.207, 13.747, 7.299], [3.535, 1.047, 1.024], [2.937, 6.762, 10.725], [11.548, 0.444, 9.977], [5.663, 4.071, 9.856], [13.765, 5.579, 10.632], [2.649, 5.867, 3.973], [9.484, 1.744, 4.223], [12.01, 9.687, 1.763], [10.304, 1.879, 13.073], [7.624, 9.024, 4.54], [8.749, 9.361, 11.658], [6.322, 6.097, 3.199], [7.895, 13.575, 1.193]], "Sb": [[13.614, 10.119, 0.026], [2.538, 12.65, 0.614], [9.458, 7.515, 0.985], [11.632, 1.527, 3.03], [7.905, 9.817, 0.158], [1.21, 13.372, 11.901], [11.547, 1.586, 7.752], [12.057, 2.385, 11.407], [9.766, 11.81, 1.147], [9.167, 5.301, 7.115], [0.868, 12.815, 5.194], [1.174, 9.498, 3.383]]}}, "structure_relaxed_by_dft": {"cubic_cell_side_angstrom": 13.881, "positions_angstrom": {"Ge": [[6.399, 0.151, 11.942], [6.476, 2.507, 8.571], [0.742, 7.136, 4.32], [7.677, 5.633, 0.269], [3.987, 10.73, 11.5], [11.625, 8.82, 8.479], [2.911, 4.671, 5.689], [4.25, 11.634, 4.465], [9.517, 13.827, 5.595], [4.379, 8.295, 11.722], [0.485, 1.773, 5.583], [7.746, 4.239, 4.032], [11.954, 11.283, 3.832], [6.029, 9.597, 9.023], [13.504, 5.242, 1.509], [10.551, 3.199, 1.101], [3.889, 1.862, 12.883], [6.164, 13.869, 6.331], [0.665, 7.736, 10.677], [4.544, 6.764, 8.759], [7.161, 13.139, 3.157], [6.896, 3.516, 11.464], [5.24, 5.522, 13.386], [8.466, 7.226, 3.352], [10.881, 10.435, 11.628], [8.478, 8.668, 6.563], [0.213, 6.67, 6.743], [5.415, 6.886, 5.325], [2.266, 4.38, 0.481], [10.898, 12.709, 12.606], [12.111, 5.577, 9.29]], "S": [[4.199, 9.012, 7.986], [9.544, 5.686, 4.518], [2.99, 13.401, 4.061], [1.872, 11.109, 10.843], [10.835, 3.837, 9.806], [4.901, 1.16, 7.745], [1.151, 6.345, 0.288], [2.557, 2.542, 5.239], [0.1, 2.004, 7.797], [5.321, 11.813, 6.412], [12.229, 5.469, 7.057], [10.721, 8.693, 6.426], [7.989, 10.183, 8.123], [8.371, 3.788, 1.562], [10.832, 7.327, 9.916], [7.231, 6.887, 7.067], [13.132, 12.419, 13.38], [2.013, 5.566, 7.55], [13.657, 12.802, 3.152], [4.578, 11.605, 13.455], [6.245, 7.807, 10.449], [6.109, 2.326, 13.279], [4.126, 0.525, 11.155], [8.43, 4.993, 12.065], [8.719, 12.131, 4.43], [8.067, 3.326, 7.231], [5.666, 11.513, 2.729], [6.163, 0.922, 4.3], [13.464, 10.065, 5.191], [0.79, 3.35, 1.815], [12.762, 6.35, 3.271], [3.292, 9.644, 4.739], [7.759, 1.687, 10.351], [11.744, 4.883, 0.166], [11.523, 13.377, 6.435], [12.305, 8.811, 12.456], [12.744, 2.962, 4.554], [4.25, 4.527, 1.38], [0.034, 8.459, 8.181], [2.466, 3.456, 12.308], [4.721, 7.781, 13.825], [5.611, 11.495, 10.15], [11.503, 10.792, 9.427], [5.082, 4.629, 6.016], [8.155, 13.864, 7.369], [3.454, 0.964, 1.002], [3.001, 6.819, 10.751], [11.539, 0.54, 10.008], [5.354, 3.951, 9.918], [0.078, 5.478, 10.462], [2.582, 5.95, 3.89], [9.476, 1.825, 4.364], [12.027, 9.866, 1.839], [10.188, 1.918, 13.128], [7.969, 9.146, 4.435], [8.808, 9.585, 11.615], [6.432, 6.205, 3.235], [8.018, 13.727, 1.21]], "Sb": [[13.722, 10.013, 0.126], [2.559, 12.605, 0.554], [9.501, 7.567, 0.922], [11.52, 1.438, 3.05], [8.013, 9.904, 0.053], [1.235, 13.232, 11.901], [11.548, 1.731, 7.781], [12.041, 2.392, 11.547], [9.877, 11.875, 1.157], [8.698, 5.264, 8.516], [0.873, 12.999, 5.311], [1.193, 9.612, 3.44]]}}, "run_times": ["melt and quench on a learned NEP in LAMMPS, and an anneal on PET-MAD-S 1.6, 6 runs (96 to 104 atoms): 959 to 1,275 s each on 4 vCPUs (AMD EPYC).", "r²SCAN+rVV10 relaxation in VASP, 6 runs (96 to 104 atoms): 670 to 1,563 s each on 16 vCPUs (AMD EPYC, Intel Xeon).", "r²SCAN response to a field in VASP, 4 runs (96 to 104 atoms): 1,058 to 2,981 s each on 16 vCPUs (AMD EPYC, Intel Xeon).", "r²SCAN+rVV10 force constants in VASP, 3 runs (96 to 104 atoms): 518 to 879 s each on 16 vCPUs (AMD EPYC, Intel Xeon).", "r²SCAN+rVV10 elastic constants in VASP, 6 runs (96 to 104 atoms): 636 to 1,156 s each on 16 vCPUs (AMD EPYC, Intel Xeon).", "HSE06 levels in VASP, 4 runs (96 to 104 atoms): 107 to 176 s each on 16 vCPUs (AMD EPYC, Intel Xeon).", "r²SCAN optical spectrum in VASP, 4 runs (96 to 104 atoms): 439 to 710 s each on 16 vCPUs (AMD EPYC, Intel Xeon).", "r²SCAN+rVV10 force constants in VASP, with no result: 514 s on 16 vCPUs (AMD EPYC)."]}